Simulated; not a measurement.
{"formula": "Ba2ZnO3", "space_group": "C2/c", "property": "band gap under pressure", "method": {"name": "r²SCAN, from cells of slightly less and more volume with the shape and atoms relaxed, at 0 K", "program": "dft", "known_error": "In our tests of r²SCAN on nine mostly stiff crystals without moments, the gap's dE/d ln V was on average 1.0 eV from the measured one and its dE/dP 7 meV per GPa, though a soft crystal's error per GPa can be many times that."}, "notes": ["The remaining notes are on the crystal's structure and ground state.", "A crystal with this formula and space group has been made, but this one began from another, predicted structure, and needn't have the same arrangement of atoms.", "The gap in r²SCAN is typically 20 to 30% too narrow, by our tests."], "caution": "Some of these results are doubtful; see the notes after them.", "values": {"gap_slope_with_pressure_meV_per_GPa": 100, "gap_slope_with_log_volume_eV": -5.46, "least_direct_gap_slope_with_log_volume_eV": -4.97, "hydrostatic_bulk_modulus_GPa": 54.5}, "structure": {"cell": {"a": 10.648, "b": 6.598, "c": 6.818, "beta": 112.9}, "sites": [["Ba", "8f", 0.1628, 0.1643, 0.1909], ["Zn", "4e", 0, 0.6003, 0.25], ["O", "4e", 0, 0.8922, 0.25], ["O", "8f", 0.1588, 0.4783, 0.447]], "relaxed_in": "r²SCAN", "starting_structure": "a calculated one from the Alexandria database"}, "ground_state": {"method": "r²SCAN", "program": "dft", "energy_above_hull_meV_per_atom": 48, "band_gap_eV": 3.52, "magnetic_order": "none"}, "notes_on_the_results": {"notes": ["With 2% less and more volume (steps of 0.02 in ln V), and the shape and atoms relaxed, the pressure changes by +1.12 and −1.06 GPa, which is a bulk modulus of 54.5 GPa. Each 1% of volume changes a by 0.62%, b by 0.16% and c by 0.43%, and the angles too.", "The r²SCAN gap changes by +106 meV when squeezed and by −113 meV when stretched, so dE/d ln V is −5.46 eV and dE/dP is 100.3 meV per GPa.", "The least direct gap changes by +101 meV when squeezed and by −98 meV when stretched, so its dE/d ln V is −4.97 eV and its dE/dP is 91.4 meV per GPa.", "A small strain leads to a lower energy, so the structure may be unstable, and these results are for it with its symmetry kept.", "The remaining notes are on the crystal's structure and ground state.", "The crystal lies 48 meV per atom above another structure of this formula, a measured one (COD 2002534) in space group C2/c too but with its atoms arranged differently."]}, "run_times": {"this_property": ["r²SCAN relaxation in a fixed cell, 7 runs (12 atoms, 180 k-points): from 9 s (1 step) to 17 s (4 steps) on 16 vCPUs (AMD EPYC), summing to 95 s.", "r²SCAN single point with band energies, 3 runs (12 atoms, 48 k-points, bands at 53 k-points): 16 to 18 s each on 4 vCPUs (AMD EPYC), summing to 51 s.", "Together these used 29 vCPU-minutes."]}}